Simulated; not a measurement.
{"formula": "MgRhGa", "space_group": "P-62m", "property": "optical response and colour of a metal", "method": {"name": "r²SCAN", "program": "dft", "known_error": "In our tests on 21 metals, its reflectance near 633 nm missed the measured one by 4 percentage points in the median, but by 19 to 28 in copper, TiN and AuAl₂, and in an earlier test by 38 in VN."}, "notes": ["The spectrum is that of independent particles, without local fields or spin–orbit coupling. The free electrons' damping isn't calculated, but taken as 0.1 eV. The transitions between bands are smeared by 0.1 eV, and their lifetimes, which would smooth peaks and dips, are left out.", "A reflectance is a flat surface's at normal incidence, and the colour is that of its mirror reflection in daylight. They and ε are means over polarisations. The film is free-standing and has that mean ε, and the sunlight is AM1.5G. The sphere is far smaller than the wavelength, and a value for a range is a mean over photon energy.", "The lowest plasmon is taken as the first energy at which ε₁ rises through zero with an ε₂ under 2, or under 5 if that zero is sharp. The strongest peak of energy loss can lie far higher. Over 8 eV ε₁ often grazes zero, so the plasmon can be many eV wide, and another zero could have counted. Its energy hasn't been tested against measurement."], "values": {"unscreened_plasma_energy_of_free_electrons_eV": 5.26, "polarisation_of_plasmon_and_onset": "none, as they are those of the mean ε", "lowest_plasmon_eV": 14.93, "interband_onset_eV": null, "reflectance_percent": {"450 nm": 56, "550 nm": 65, "633 nm": 67, "650 nm": 67}, "permittivity_at_633_nm": {"ε1": -11, "ε2": 18}, "interband_ε2": {"0.5 eV": 78, "0.75 eV": 57, "1 eV": 31, "1.25 eV": 35, "1.5 eV": 28, "2 eV": 18, "3 eV": 9.6, "5 eV": 6.5}, "plasmonic_quality_−ε1/ε2_at_633_nm": 0.61, "colour_CIELAB": {"L*": 84, "a*": -1, "b*": 8, "C*": 8}, "sunlight_absorbed_by_an_opaque_piece_percent": 32, "daylight_through_a_10_nm_film_percent": 27, "width_of_hyperbolic_range_eV": 0.0, "absorption_of_a_small_sphere_in_water_um2_per_um3": {"400 to 700 nm": 20, "700 to 1350 nm": 4.1}, "mean_interband_ε2_from_800_to_2500_nm": 43}, "structure": {"cell": {"a": 6.426, "c": 4.07}, "sites": [["Mg", "3f", 0.4251, 0, 0], ["Rh", "1a", 0, 0, 0], ["Rh", "2d", "1/3", "2/3", 0.5], ["Ga", "3g", 0.7529, 0, 0.5]], "relaxed_in": "r²SCAN", "starting_structure": "a calculated one from the Alexandria database"}, "ground_state": {"method": "r²SCAN", "program": "dft", "energy_above_hull_meV_per_atom": 78, "magnetic_order": "none"}, "notes_on_the_results": {"notes": ["The free electrons' plasma energy is 5.26 eV (5.3 across c and 5.2 along c). The mean ε₁ first rises through zero at 7.23 eV, but with an ε₂ of 3.6 that is too damped to count as a plasmon. With such a loss a zero counts only if its width is under a fifth of its energy, and this one's width is more than that energy. The lowest zero that is sharp, or has little loss, is the plasmon at 14.93 eV.", "The mean ε₂ of the transitions between bands is already over 1 at 0.3 eV, the lowest energy that is looked at, so no onset is given. A clear window, in which it stays under 1 just above the plasmon, is looked for only where the plasmon lies under 5 eV.", "At 633 nm, depending on the polarisation, it reflects 65% across c and 70% along c, a contrast of 5 points.", "The absorption of a small sphere of it in water has no strong, clear peak between 0.5 and 5 eV, but rises to 78 μm² per μm³ by 5 eV. The sphere's plasmon needs ε₁ near −3.5 and a small ε₂.", "From 6.72 eV to 8 eV, the highest that is looked at, ε₁ is negative for one polarisation and positive for another. But to count as hyperbolic it has to be larger in size than ε₂ in both, and no such range is 0.05 eV wide. Within that stretch it comes nearest at 7.40 eV, where ε is −0.79 + 3.6i across c and 1.1 + 4.5i along c."]}, "run_times": {"this_property": ["r²SCAN single point with independent-particle optics (9 atoms, 539 k-points, 121 bands, k·p interpolation between the k-points): 1.9 min on 4 vCPUs (Intel Xeon)."]}}